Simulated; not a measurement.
{"formula": "ScZrSi", "space_group": "P4/nmm", "property": "optical response and colour of a metal", "method": {"name": "r²SCAN", "program": "dft", "known_error": "In our tests on 21 metals, its reflectance near 633 nm missed the measured one by 4 percentage points in the median, but by 19 to 28 in copper, TiN and AuAl₂, and in an earlier test by 38 in VN."}, "notes": ["The spectrum is that of independent particles, without local fields or spin–orbit coupling. The free electrons' damping isn't calculated, but taken as 0.1 eV. The transitions between bands are smeared by 0.1 eV, and their lifetimes, which would smooth peaks and dips, are left out.", "A reflectance is a flat surface's at normal incidence, and the colour is that of its mirror reflection in daylight. They and ε are means over polarisations. The film is free-standing and has that mean ε, and the sunlight is AM1.5G. The sphere is far smaller than the wavelength, and a value for a range is a mean over photon energy. The dip is the lowest clear local minimum from 390 to 750 nm, and its place is only rough.", "The lowest plasmon is taken as the first energy at which ε₁ rises through zero with an ε₂ under 2, or under 5 if that zero is sharp. The strongest peak of energy loss can lie far higher. Over 8 eV ε₁ often grazes zero, so the plasmon can be many eV wide, and another zero could have counted. Its energy hasn't been tested against measurement."], "structure": {"origin_choice": 2, "cell": {"a": 4.06, "c": 7.462}, "sites": [["Sc", "2c", 0.25, 0.25, 0.3502], ["Zr", "2a", 0.75, 0.25, 0], ["Si", "2c", 0.25, 0.25, 0.7269]], "relaxed_in": "r²SCAN", "starting_structure": "a calculated one from the Alexandria database"}, "values": {"unscreened_plasma_energy_of_free_electrons_eV": 3.07, "least_unscreened_plasma_energy_over_polarisations_eV": 2.02, "polarisation_of_plasmon_and_onset": "across c", "lowest_plasmon_eV": 15.81, "interband_onset_eV": null, "reflectance_percent": {"450 nm": 52, "550 nm": 54, "633 nm": 49, "650 nm": 49}, "permittivity_at_633_nm": {"ε1": 6.5, "ε2": 20}, "dip_in_reflectance": {"wavelength_nm": 720, "reflectance_percent": 46}, "interband_ε2": {"0.5 eV": 38, "0.75 eV": 29, "1 eV": 30, "1.25 eV": 26, "1.5 eV": 20, "2 eV": 20, "3 eV": 12, "5 eV": 7.7}, "colour_CIELAB": {"L*": 78, "a*": -5, "b*": 0, "C*": 5}, "sunlight_absorbed_by_an_opaque_piece_percent": 47, "daylight_through_a_10_nm_film_percent": 20, "width_of_hyperbolic_range_eV": 0.0, "absorption_of_a_small_sphere_in_water_um2_per_um3": {"400 to 700 nm": 15, "700 to 1350 nm": 5.7}, "mean_interband_ε2_from_800_to_2500_nm": 28}, "ground_state": {"method": "r²SCAN", "program": "dft", "energy_above_hull_meV_per_atom": 109, "magnetic_order": "none"}, "notes_on_the_results": {"notes": ["The free electrons' plasma energy is 3.07 eV (3.5 across c and 2.0 along c). The plasmon is given for light polarised across c, where the crystal conducts best. That polarisation's ε₁ first rises through zero at 0.81 eV, but with an ε₂ of 33 that is too damped to count as a plasmon. The lowest zero that is sharp, or has little loss, is the plasmon at 15.81 eV.", "Up to 8 eV, the mean ε₂ of the transitions between bands has local peaks of 24 at 2.3 eV and 9.4 at 5.8 eV. For light polarised across c, the ε₂ of the transitions between bands is already over 1 at 0.3 eV, the lowest energy that is looked at, so no onset is given. A clear window, in which it stays under 1 just above the plasmon, is looked for only where the plasmon lies under 5 eV.", "At 633 nm, by axis, ε is 7.8 + 17i across c and 3.8 + 27i along c. Depending on the polarisation, it reflects 46% across c and 56% along c, a contrast of 10 points.", "The absorption of a small sphere of it in water has no strong, clear peak between 0.5 and 5 eV, but rises to 58 μm² per μm³ by 5 eV. The sphere's plasmon needs ε₁ near −3.5 and a small ε₂.", "From 5.68 eV to 6.88 eV, ε₁ is negative for one polarisation and positive for another, and that is the widest of several such stretches. But to count as hyperbolic it has to be larger in size than ε₂ in both, and no such range is 0.05 eV wide. Within that stretch it comes nearest at 6.52 eV, where ε is −4.5 + 8.1i across c and 3.3 + 8.3i along c."]}, "run_times": {"this_property": ["r²SCAN single point with independent-particle optics (6 atoms, 486 k-points, 84 bands, k·p interpolation between the k-points): 79 s on 4 vCPUs (Intel Xeon)."]}}